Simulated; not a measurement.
{"formula": "Ca2AuAl", "space_group": "Amm2", "property": "Bader charges", "method": {"name": "r²SCAN, with Bader's analysis of the density", "program": "our DFT code", "known_error": "In our tests on over 100 crystals, our DFT code's and VASP's mean charges of an element differed by 0.01 e in the median, and by about 0.3 e at most, in perchlorates, where our DFT code's match a calculation with all the electrons."}, "notes": ["A Bader charge is not an oxidation state: in a salt it's usually smaller, and in an alloy it also counts how the atoms share the space.", "Our own script averages the atoms' charges, and gives any maximum of the density on a bond between two like atoms of a non-metal or metalloid to those atoms.", "Electrons between the atoms, as in an electride, count as an atom's unless the density has a maximum there.", "The values leave out spin–orbit coupling."], "values": {"mean_charges_e": {"Ca": 1.35, "Au": -2.43, "Al": -0.27}, "mean_basin_volumes_Å3": {"Ca": 16.2, "Au": 44.0, "Al": 30.8}}, "structure": {"cell": {"a": 4.437, "b": 4.381, "c": 11.039}, "sites": [["Ca", "2a", 0, 0, 0], ["Ca", "2b", 0.5, 0, 0.2933], ["Au", "2a", 0, 0, 0.7077], ["Al", "2b", 0.5, 0, 0.5891]], "relaxed_in": "r²SCAN", "starting_structure": "a calculated one from the Alexandria database"}, "ground_state": {"method": "r²SCAN", "program": "our DFT code", "energy_above_hull_meV_per_atom": 64, "magnetic_order": "none"}, "run_times": {"this_property": ["Our DFT code, r²SCAN single point with Bader charges (4 atoms, 1,944 k-points): 40 s on 4 vCPUs (AMD EPYC)."]}}